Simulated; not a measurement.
{"formula": "K2LaBiO4", "space_group": "P2/m", "property": "band gap", "method": {"name": "HSE06, without phonons or spin–orbit coupling, but for the values that name the coupling", "program": "dft", "known_error": "In our tests on 56 compounds of Tl, Pb or Bi, HSE06 without spin–orbit coupling missed the measured gap by 0.5 eV on average, and was usually too wide."}, "notes": ["The change that spin–orbit coupling makes to the gap is from HSE06 made self-consistent with it.", "In our tests on 16 gaps under 4 eV, HSE06 with the coupling was 0.2 eV narrower than measured on average, and it can be 1 eV narrower in an ionic crystal.", "Coordinates of k are in the reciprocal axes of the conventional cell."], "structure": {"cell": {"a": 6.297, "b": 3.659, "c": 6.573, "beta": 108.6}, "sites": [["K", "1a", 0, 0, 0], ["K", "1e", 0.5, 0.5, 0], ["La", "1f", 0, 0.5, 0.5], ["Bi", "1g", 0.5, 0, 0.5], ["O", "2m", 0.2335, 0, 0.6963], ["O", "2n", 0.2665, 0.5, 0.2989]], "relaxed_in": "r²SCAN", "starting_structure": "a calculated one from the Alexandria database"}, "values": {"band_gap_eV": 2.89, "gap_type": "indirect", "valence_top_at": "zone-boundary point k = (0, 0.5, 0.5)", "conduction_bottom_at": "zone-boundary point k = (0.5, 0, 0)", "least_direct_gap_eV": 3.32, "least_direct_gap_at": "zone-boundary point k = (0.5, 0, 0)", "band_gap_with_spin_orbit_eV": 2.48, "least_direct_gap_with_spin_orbit_eV": 2.92}, "ground_state": {"method": "r²SCAN", "program": "dft", "energy_above_hull_meV_per_atom": 57, "band_gap_eV": 2.31, "band_gap_with_spin_orbit_eV": 1.92, "magnetic_order": "none"}, "run_times": {"this_property": ["HSE06 single point with band energies, 2 runs (8 atoms): 16 s (72 k-points, bands at 3 k-points) and 17 s (45 k-points, bands at 2 k-points) on 16 vCPUs (Intel Xeon).", "HSE06+SOC single point with band energies (8 atoms, 45 k-points, bands at 2 k-points): 35 s on 16 vCPUs (AMD EPYC).", "Together these used 18 vCPU-minutes."]}}